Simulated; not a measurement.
{"formula": "CuAu2F6", "space_group": "C2/c", "property": "Bader charges", "method": {"name": "r²SCAN, with Bader's analysis of the density", "program": "our DFT code", "known_error": "In our tests on over 100 crystals, our DFT code's and VASP's mean charges of an element differed by 0.01 e in the median, and by about 0.3 e at most, in perchlorates, where our DFT code's match a calculation with all the electrons."}, "notes": ["Sites are numbered by element in the order of the structure's list, and are given only where an element's atoms differ by 0.05 e or more.", "A Bader charge is not an oxidation state: in a salt it's usually smaller, and in an alloy it also counts how the atoms share the space.", "Our own script averages the atoms' charges, and gives any maximum of the density on a bond between two like atoms of a non-metal or metalloid to those atoms.", "The values leave out spin–orbit coupling.", "The remaining notes are on the crystal's structure and ground state.", "r²SCAN can choose the wrong magnetic order, or give one to a crystal that really has none."], "caution": "The crystal's structure or ground state is in some doubt; see the notes after the results.", "structure": {"cell": {"a": 9.628, "b": 10.888, "c": 5.513, "beta": 114.1}, "sites": [["Cu", "4e", 0, 0.071, 0.25], ["Au", "8f", 0.1371, 0.3906, 0.2782], ["F", "8f", 0.1144, 0.0705, 0.6222], ["F", "8f", 0.1356, 0.2118, 0.2289], ["F", "8f", 0.1469, 0.4335, 0.8212]], "relaxed_in": "r²SCAN", "starting_structure": "a calculated one from the Alexandria database"}, "values": {"mean_charges_e": {"Cu": 1.46, "Au": 1.12, "F": -0.62}, "charges_of_unlike_sites_e": {"F1": -0.66, "F2": -0.62, "F3": -0.57}, "mean_basin_volumes_Å3": {"Cu": 9.1, "Au": 18.5, "F": 13.5}}, "ground_state": {"method": "r²SCAN", "program": "our DFT code", "energy_above_hull_meV_per_atom": 76, "magnetic_order": "antiferromagnetic"}, "notes_on_the_results": {"notes": ["The basins leave out 4% of the cell, where the density is under 0.001 electrons per bohr³.", "The remaining notes are on the crystal's structure and ground state.", "Without a U, the gap in r²SCAN of a compound with moments on an open d shell can be several times too narrow."]}, "run_times": {"this_property": ["Our DFT code, r²SCAN single point with Bader charges (18 atoms, 168 k-points, spin-polarised): 62 s on 16 vCPUs (AMD EPYC)."]}}